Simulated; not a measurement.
{"formula": "HfTiCoRh", "space_group": "F-43m", "property": "plasma frequency and Fermi velocity", "method": {"name": "r²SCAN", "program": "The DFT code and BoltzTraP2 26.3.1", "known_error": "In our tests on 28 metals, its plasma frequencies missed the measured ones by 13% in the median and were mostly too high, most of all in the magnets Fe and FeSn, at 1.7 and 2.6 times the measured."}, "notes": ["BoltzTraP2 interpolated the bands from 120 irreducible k-points. The sums over the Fermi surface are at 300 K, without spin–orbit coupling. The plasma frequency is Drude's, unscreened. All electrons are taken to have one mean free path λ, which isn't calculated. Correlations that make electrons heavier are left out.", "These are the figures of the magnetic order that is given, and can change much with that order.", "The remaining notes are on the crystal's structure and ground state.", "r²SCAN puts the magnetic metals Cr, Fe and Co too low in energy beside many of their compounds, so one that has been made can seem unstable, most of all where that element is among its competing phases.", "r²SCAN can give a metal moments that are too large, or that the real one lacks, and can choose the wrong order."], "structure": {"cell": {"a": 6.281}, "sites": [["Hf", "4a", 0, 0, 0], ["Ti", "4b", 0.5, 0.5, 0.5], ["Co", "4c", 0.25, 0.25, 0.25], ["Rh", "4d", 0.75, 0.75, 0.75]], "relaxed_in": "r²SCAN", "starting_structure": "a calculated one from the Alexandria database"}, "values": {"plasma_frequency_eV": 4.12, "rms_fermi_velocity_1e5_m_per_s": 4.04, "resistivity_times_mean_free_path_1e-16_ohm_m2": 12.2, "spin_polarisation_of_current_percent": 43}, "ground_state": {"method": "r²SCAN", "program": "dft", "energy_above_hull_meV_per_atom": 97, "magnetic_order": "ferromagnetic"}, "notes_on_the_results": {"notes": ["The mean plasma frequency is 3.48 eV for the majority spin and 2.21 eV for the minority spin, which add in squares. In these sums the two spins have 0.48 and 0.13 states per eV and atom, with root-mean-square velocities of 3.85 and 4.67 × 10⁵ m/s. With one relaxation time, the current's spin polarisation is 43%, in favour of the majority spin."]}, "run_times": {"this_property": ["r²SCAN single point with band energies, 2 runs (4 atoms, 16×16×16 k-mesh, spin-polarised): 43 s (bands at 56 k-points) and 47 s (bands at 120 k-points) on 4 vCPUs (Intel Xeon).", "r²SCAN single point with band energies (4 atoms, 16×16×16 k-mesh, bands at 320 k-points, spin-polarised): 12 s on 16 vCPUs (AMD EPYC).", "BoltzTraP2, band interpolation and Boltzmann transport, 2 runs (4 atoms, 7 bands): 8 s (56 irreducible k-points) and 8 s (120 irreducible k-points) on 4 vCPUs (Intel Xeon).", "Together these used 10 vCPU-minutes."]}}